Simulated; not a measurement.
{"formula": "BaCu2F6", "space_group": "C2/m", "property": "altermagnetism and spin splitting", "method": {"name": "r²SCAN+U (U = 3 eV on Cu)", "program": "dft", "known_error": "Its classing of a given order agreed with a second analysis for all 137 antiferromagnets in our tests, so it is as sure as the calculated order and structure."}, "notes": ["In the calculated order, spins are opposed in all of the Cu–Cu pairs at 2.98 Å and in none at 3.19 Å. The real crystal's pattern can be another.", "The remaining notes are on the crystal's structure and ground state.", "In our tests on five chlorides and bromides, the gap in r²SCAN with a U was up to 1.5 eV too narrow. We have tested no fluoride, whose gap may be several eV too narrow.", "r²SCAN+U can choose the wrong magnetic order, or give one to a crystal that really has none.", "With a U, an order of the d orbitals can distort a crystal far more than it really does."], "values": {"is_altermagnet": false, "largest_spin_moment_within_a_sphere_μB": 0.81}, "structure": {"cell": {"a": 5.65, "b": 8.931, "c": 5.573, "beta": 93.96}, "sites": [["Ba", "2a", 0, 0, 0], ["Cu", "4h", 0, 0.3329, 0.5], ["F", "4i", 0.3821, 0, 0.3002], ["F", "8j", 0.1662, 0.1924, 0.7056]], "relaxed_in": "r²SCAN+U (U = 3 eV on Cu)", "starting_structure": "a calculated one from the Alexandria database"}, "ground_state": {"method": "r²SCAN+U", "program": "dft", "energy_above_hull_meV_per_atom": 38, "magnetic_order": "antiferromagnetic"}, "notes_on_the_results": {"notes": ["It isn't an altermagnet, since a translation takes one spin's atoms to the other's, which makes the two spins' bands the same at every k-point. None of the orders that were searched is one.", "The remaining notes are on the crystal's structure and ground state.", "The crystal's relaxation began in space group P-31m with 9 atoms in the primitive cell, and didn't keep that symmetry."]}}